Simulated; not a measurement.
{"formula": "Cu2ZnGeSe4", "space_group": "I-4", "property": "Seebeck coefficient against doping and temperature", "of": {"carriers": "holes"}, "method": {"name": "Boltzmann equation at a constant relaxation time, on r²SCAN's bands with spin–orbit coupling", "program": "The DFT code and BoltzTraP2 26.3.1", "known_error": "In our tests on 18 doped crystals with gaps under 1 eV in r²SCAN, it missed 76 measured coefficients by 24 μV/K in the median, and nine in ten by under 100."}, "notes": ["BoltzTraP2 interpolated the bands from 273 k-points that symmetry leaves distinct, and misses further points near the edges by about 1 meV.", "The undoped values hang on the gap, and the coefficient above all on the assumption that electrons and holes have the same relaxation time. At 300 K they hold only for a perfect crystal, since a real one's defects can outnumber so few carriers.", "Each mass is that of one parabolic band with as many holes and the same conductivity or Seebeck coefficient. Those are of the holes alone, and count the undoped crystal's own among them.", "The values without an axis are for grains of all orientations side by side.", "While one sign of carrier conducts, the coefficient depends on how the relaxation time changes with energy, and not on its length. The second set of values has scattering in proportion to the density of states, which in doped crystals missed measurements by more, nearly always falling short, and sometimes had the wrong sign.", "Doping only moves the Fermi level in the static crystal's bands, which is crude at 10²¹ per cm³. Phonon drag and polarons are left out, and whether the crystal can be so doped or so heated isn't calculated.", "The remaining notes are on the crystal's structure and ground state.", "r²SCAN puts Cu's and Ag's filled d levels too high, so such a compound's gap is typically 0.6 to 1.1 eV too narrow, and can close."], "caution": "Some of these results are doubtful; see the notes after them.", "values": {"net_doping_per_cm3": [1e+18, 1e+19, 1e+20, 1e+21], "seebeck_coefficient_microvolt_per_K": {"300 K": [478, 295, 152, 64], "600 K": [-43, 398, 257, 116], "900 K": [-110, 79, 309, 155]}, "seebeck_coefficient_with_scattering_by_density_of_states_microvolt_per_K": {"300 K": [295, 158, 63, 28], "600 K": [-250, -181, 120, 50], "900 K": [-145, -181, -56, 68]}, "seebeck_coefficient_by_axis_microvolt_per_K": {"a": {"300 K": [498, 310, 152, 65], "600 K": [-51, 402, 259, 117], "900 K": [-126, 64, 311, 156]}, "c": {"300 K": [450, 272, 150, 62], "600 K": [-29, 393, 253, 114], "900 K": [-77, 108, 307, 153]}}, "conductivity_over_relaxation_time_1e18_per_ohm_m_s": {"300 K": [0.044, 0.42, 3.7, 32], "600 K": [0.15, 0.37, 3.4, 31], "900 K": [0.91, 0.81, 3.2, 28]}, "conductivity_over_relaxation_time_by_axis_1e18_per_ohm_m_s": {"a": {"300 K": [0.038, 0.38, 3.6, 31], "600 K": [0.15, 0.36, 3.3, 30], "900 K": [0.92, 0.81, 3.1, 28]}, "c": {"300 K": [0.055, 0.5, 3.9, 33], "600 K": [0.16, 0.41, 3.7, 32], "900 K": [0.89, 0.82, 3.3, 29]}}, "undoped_seebeck_coefficient_microvolt_per_K": {"300 K": -371, "600 K": -192, "900 K": -127}, "undoped_seebeck_coefficient_with_scattering_by_density_of_states_microvolt_per_K": {"300 K": -447, "600 K": -211, "900 K": -140}, "undoped_seebeck_coefficient_by_axis_microvolt_per_K": {"a": {"300 K": -383, "600 K": -200, "900 K": -143}, "c": {"300 K": -351, "600 K": -178, "900 K": -94}}, "undoped_conductivity_over_relaxation_time_1e18_per_ohm_m_s": {"300 K": 0.0047, "600 K": 0.2, "900 K": 0.94}, "undoped_conductivity_over_relaxation_time_by_axis_1e18_per_ohm_m_s": {"a": {"300 K": 0.0044, "600 K": 0.2, "900 K": 0.95}, "c": {"300 K": 0.0052, "600 K": 0.21, "900 K": 0.92}}, "undoped_carriers_of_each_sign_per_cm3": {"300 K": 1.2e+16, "600 K": 8.4e+17, "900 K": 6.6e+18}, "fermi_level_below_the_valence_band_top_eV": {"300 K": [-0.07, 0.0, 0.08, 0.24], "600 K": [-0.2, -0.1, 0.03, 0.22], "900 K": [-0.25, -0.2, -0.04, 0.19]}, "conductivity_mass_in_electron_masses": {"300 K": [0.64, 0.67, 0.77, 0.88], "600 K": [0.79, 0.79, 0.82, 0.92], "900 K": [0.89, 0.89, 0.91, 1.0]}, "seebeck_mass_in_electron_masses": {"300 K": [0.9, 0.98, 1.3, 2.2], "600 K": [1.5, 1.5, 1.7, 2.2], "900 K": [1.8, 1.9, 1.9, 2.1]}, "highest_power_factor_over_relaxation_time_1e10_W_per_m_K2_s": {"300 K": 13, "600 K": 41, "900 K": 67}, "doping_at_that_power_factor_per_cm3": {"300 K": 9e+20, "600 K": 1e+21, "900 K": 1e+21}, "seebeck_coefficient_at_that_power_factor_microvolt_per_K": {"300 K": 69, "600 K": 116, "900 K": 155}, "with_a_coefficient_of_at_least_100_microvolt_per_K": {"highest_power_factor_over_relaxation_time_1e10_W_per_m_K2_s": {"300 K": 11}, "doping_at_that_power_factor_per_cm3": {"300 K": 3e+20}, "seebeck_coefficient_at_that_power_factor_microvolt_per_K": {"300 K": 101}}, "gap_of_these_bands_eV": 0.28}, "structure": {"cell": {"a": 5.599, "c": 11.109}, "sites": [["Cu", "2a", 0, 0, 0], ["Cu", "2c", 0, 0.5, 0.25], ["Zn", "2b", 0, 0, 0.5], ["Ge", "2d", 0, 0.5, 0.75], ["Se", "8g", 0.2462, 0.2452, 0.1256]], "relaxed_in": "r²SCAN", "starting_structure": "a calculated one from the Open Quantum Materials Database"}, "ground_state": {"method": "r²SCAN", "program": "dft", "energy_above_hull_meV_per_atom": 3, "magnetic_order": "none"}, "notes_on_the_results": {"notes": ["The undoped crystal's own electrons and holes change the coefficient by 10 μV/K or more up to 10¹⁹ per cm³ at 600 K and up to 10²⁰ at 900 K, and the second set's often at heavier doping and lower temperature too. Those values, of which some even have their sign reversed, hang on the gap, and on giving electrons and holes the same relaxation time. r²SCAN usually makes a gap too narrow. HSE06 gives these bands a gap of 0.99 eV.", "The bands have a gap of 0.28 eV, against a gap of 0.31 eV without spin–orbit coupling.", "Within 0.3 eV of their top, the valence bands have maxima at Γ (one valley) and at Γ (one valley, 0.20 eV lower).", "The highest power factor is sought among the dopings of 10¹⁷ to 10²¹ per cm³ that give the coefficient the carriers' own sign, and leave the Fermi level within 0.5 eV of the gap. At 600 and 900 K it is still rising at one of those limits. At 300 K its coefficient is under 100 μV/K in size, so the carriers' own conduction of heat would leave a poor thermoelectric."]}, "run_times": {"this_property": ["r²SCAN+SOC single point with band energies, 4 runs (8 atoms, 128 k-points): from 13 s (bands at 15 k-points) to 40 s (bands at 130 k-points) on 16 vCPUs (AMD EPYC), summing to 1.7 min.", "BoltzTraP2, band interpolation and Boltzmann transport (8 atoms, 10 bands, 273 irreducible k-points): 13 s on 4 vCPUs (Intel Xeon).", "BoltzTraP2, band interpolation and search for valleys (8 atoms, 10 bands, 273 irreducible k-points): 12 s on 4 vCPUs (Intel Xeon).", "Together these used 28 vCPU-minutes."]}}